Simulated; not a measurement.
{"formula": "ScZr2InN", "space_group": "P4/mmm", "property": "optical response and colour of a metal", "method": {"name": "r²SCAN", "program": "dft", "known_error": "In our tests on 21 metals, its reflectance near 633 nm missed the measured one by 4 percentage points in the median, but by 19 to 28 in copper, TiN and AuAl₂, and in an earlier test by 38 in VN."}, "notes": ["The spectrum is that of independent particles, without local fields or spin–orbit coupling. The free electrons' damping isn't calculated, but taken as 0.1 eV. The transitions between bands are smeared by 0.1 eV, and their lifetimes, which would smooth peaks and dips, are left out.", "A reflectance is a flat surface's at normal incidence, and the colour is that of its mirror reflection in daylight. They and ε are means over polarisations. The film is free-standing and has that mean ε, and the sunlight is AM1.5G. The sphere is far smaller than the wavelength, and a value for a range is a mean over photon energy.", "The lowest plasmon is taken as the first energy at which ε₁ rises through zero with an ε₂ under 2, or under 5 if that zero is sharp. The strongest peak of energy loss can lie far higher. Over 8 eV ε₁ often grazes zero, so the plasmon can be many eV wide, and another zero could have counted. Its energy hasn't been tested against measurement."], "values": {"unscreened_plasma_energy_of_free_electrons_eV": 3.38, "least_unscreened_plasma_energy_over_polarisations_eV": 3.12, "polarisation_of_plasmon_and_onset": "along c", "lowest_plasmon_eV": 13.14, "interband_onset_eV": null, "reflectance_percent": {"450 nm": 56, "550 nm": 55, "633 nm": 47, "650 nm": 46}, "permittivity_at_633_nm": {"ε1": 16, "ε2": 18}, "interband_ε2": {"0.5 eV": 22, "0.75 eV": 25, "1 eV": 21, "1.25 eV": 17, "1.5 eV": 13, "2 eV": 19, "3 eV": 18, "5 eV": 6.7}, "colour_CIELAB": {"L*": 78, "a*": -5, "b*": -3, "C*": 6}, "sunlight_absorbed_by_an_opaque_piece_percent": 49, "daylight_through_a_10_nm_film_percent": 17, "width_of_hyperbolic_range_eV": 0.0, "absorption_of_a_small_sphere_in_water_um2_per_um3": {"400 to 700 nm": 10, "700 to 1350 nm": 5.7}, "mean_interband_ε2_from_800_to_2500_nm": 20}, "structure": {"cell": {"a": 4.501, "c": 4.458}, "sites": [["Sc", "1a", 0, 0, 0], ["Zr", "2e", 0, 0.5, 0.5], ["In", "1c", 0.5, 0.5, 0], ["N", "1b", 0, 0, 0.5]], "relaxed_in": "r²SCAN", "starting_structure": "a calculated one from the Alexandria database"}, "ground_state": {"method": "r²SCAN", "program": "dft", "energy_above_hull_meV_per_atom": 63, "magnetic_order": "none"}, "notes_on_the_results": {"notes": ["The free electrons' plasma energy is 3.38 eV (3.1 across c and 3.8 along c). The plasmon is given for light polarised along c, where the crystal conducts best. That polarisation's ε₁ first rises through zero at 0.90 eV, but with an ε₂ of 12 that is too damped to count as a plasmon. The lowest zero that is sharp, or has little loss, is the plasmon at 13.14 eV.", "Up to 8 eV, the mean ε₂ of the transitions between bands has local peaks of 30 at 2.3 eV, 10 at 4.5 eV and 10 at 6.1 eV. For light polarised along c, the ε₂ of the transitions between bands is already over 1 at 0.3 eV, the lowest energy that is looked at, so no onset is given. A clear window, in which it stays under 1 just above the plasmon, is looked for only where the plasmon lies under 5 eV.", "At 633 nm, depending on the polarisation, it reflects 47% across c and 49% along c, a contrast of 2 points.", "Between 0.5 and 5 eV, a small sphere of it in water absorbs with its most prominent peak at 3.71 eV, where its cross-section for each volume is 54 μm² per μm³ and ε is −1.7 + 6.6i for the polarisation that absorbs most. By 5 eV that cross-section has risen further, to 67. The sphere's plasmon needs ε₁ near −3.5 and a small ε₂.", "From 3.90 eV to 4.49 eV, ε₁ is negative for one polarisation and positive for another, and that is the widest of several such stretches. But to count as hyperbolic it has to be larger in size than ε₂ in both, and no such range is 0.05 eV wide. Within that stretch it comes nearest at 4.18 eV, where ε is 1.9 + 7.4i across c and −1.9 + 7.5i along c."]}, "run_times": {"this_property": ["r²SCAN single point with independent-particle optics (5 atoms, 640 k-points, 320-point k-mesh for the optics, 70 bands, k·p interpolation between the k-points): 38 s on 4 vCPUs (AMD EPYC)."]}}